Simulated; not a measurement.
{"formula": "CaZnOS", "space_group": "Pca2_1", "property": "relaxed structure and formation energy", "method": {"name": "r²SCAN", "program": "dft", "known_error": "On compounds other than oxides and halides in our tests, it missed measured formation enthalpies by 0.06 eV per atom and volumes by 1.6% on average. Its competing phases and elements may have used any of our builds. Put on one zero, their energies agreed within 0.13 meV per atom in nine of ten, but about one magnetic run in fifty ended in another state."}, "notes": ["A learned potential took the relaxation's first steps, and DFT finished it. No distortion of lower symmetry was looked for, except any that an order of spins or orbitals brings, so the crystal may be unstable against one.", "The hull is built from a list of measured and predicted phases of these elements, in the same method. Most of those were relaxed by a learned potential and then loosely by DFT, which in a few left the potential's cell as it was.", "The gap in r²SCAN is typically 20 to 30% too narrow, by our tests."], "structure": {"cell": {"a": 5.793, "b": 8.725, "c": 5.595}, "sites": [["Ca", "4a", 0.0007, 0.171, 0], ["Zn", "4a", 0.098, 0.5785, 0.0876], ["O", "4a", 0.0905, 0.5784, 0.4432], ["S", "4a", 0.007, 0.1616, 0.4994]], "relaxed_in": "r²SCAN", "before_relaxation": {"source": "a calculated one from the Open Quantum Materials Database", "space_group": "Pca2_1", "cell": {"a": 5.802, "b": 8.714, "c": 5.605}, "sites": [["Ca", "4a", 0.001, 0.169, 0], ["Zn", "4a", 0.0947, 0.5817, 0.0846], ["O", "4a", 0.0891, 0.5813, 0.4432], ["S", "4a", 0.0084, 0.1587, 0.4983]]}}, "values": {"formation_energy_eV_per_atom": -2.048, "energy_above_hull_meV_per_atom": 53, "cohesive_energy_eV_per_atom": 4.39, "band_gap_eV": 2.85, "gap_is_direct": true, "least_direct_gap_eV": 2.85, "density_g_per_cm3": 3.61, "volume_Å3_per_atom": 17.68, "magnetic_order": "none", "dimensions_of_bonding": 3, "is_polar": true, "nearest_neighbours_Å": {"Zn–O": 1.93, "Ca–O": 2.27, "Zn–S": 2.4}, "neighbours": {"Ca": "1 O at 2.27 Å and 5 S at 2.80 to 2.94 Å [CaOS₅ octahedron, angles 78 to 105°]", "Zn": "3 O (1 at 1.93, 1 at 1.98 and 1 at 1.99 Å) and 1 S at 2.40 Å [ZnO₃S tetrahedron, angles 98 to 116°]", "O": "3 Zn (1 at 1.93, 1 at 1.98 and 1 at 1.99 Å) and 1 Ca at 2.27 Å", "S": "1 Zn at 2.40 Å and 5 Ca at 2.80 to 2.94 Å"}, "shortest_distances_of_other_pairs_Å": {"Zn–Zn": 3.2, "Ca–Zn": 3.23}, "lowest_mixture_of_other_formulas": [{"formula": "CaO", "space_group": "Fm-3m", "share_of_atoms": 0.5, "formation_energy_eV_per_atom": -3.219, "structure_is_from": "the Materials Project"}, {"formula": "ZnS", "space_group": "F-43m", "share_of_atoms": 0.5, "formation_energy_eV_per_atom": -0.982, "structure_is_from": "the Materials Project"}], "energy_above_that_mixture_meV_per_atom": 53}, "measured": ["Measured on CaZnSO (P63mc): band gap 4.27 eV (powder, diffuse reflectance).", "Measured on ZnCaOS (hexagonal, P63mc): band gap 3.7 eV.", "Measured on ZnCaOS (hexagonal, P63mc): density 3.66 g/cm³ (calculated from lattice parameters).", "Measured on CaZnSO (P63mc): optical gap 4.5 eV (the peak of the host exciton's band, not its onset, at 10 K, by luminescence excitation spectroscopy, on a powder)."], "notes_on_the_results": {"notes": ["Through its 1 O and 5 S, Ca shares edges with 8 Ca and 2 Zn, and corners with 4 Ca (Ca–S–Ca 176 to 177°) and 4 Zn. Through its 3 O and 1 S, Zn shares edges with 2 Ca, and corners with 4 Ca and 6 Zn (Zn–O–Zn 110 to 116°).", "The formation energy is relative to fcc Ca, hcp Zn, O₂ molecules and orthorhombic S₈.", "Another structure of this formula, one from the Materials Project in space group P6_3mc, lies 48 meV per atom below the crystal. That structure has a formation energy of −2.095 eV per atom and 17.3 Å³ per atom, and is listed with 8 atoms in its primitive cell. On its own mesh of k-points, that structure's gap is 3.4 eV in r²SCAN. The Materials Project or the COD lists a sample in that space group.", "No moments survive from a start with parallel spins.", "The band gap is direct, at Γ."]}, "run_times": {"relaxation_and_ground_state": ["The learned potential PET-MAD, first guess at the structure, which DFT may not use (16 atoms): 13 s on 4 vCPUs (AMD EPYC).", "r²SCAN single point, 2 runs (16 atoms): 21 s (36 k-points, spin-polarised) and 36 s (150 k-points) on 4 vCPUs (Intel Xeon).", "r²SCAN relaxation (16 atoms, 36 k-points, 5 steps): 18 s on 4 vCPUs (Intel Xeon).", "r²SCAN single point with band energies (16 atoms, 36 k-points, bands at 72 k-points): 22 s on 16 vCPUs (AMD EPYC).", "r²SCAN single point with band energies (16 atoms, 36 k-points, bands at 4 k-points): 16 s on 4 vCPUs (Intel Xeon).", "Together these used 13 vCPU-minutes."]}}